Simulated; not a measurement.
{"title": "SnCl₃* + H* → SnCl₂* + HCl(g), at the two atoms of one dimer (Ge–SnCl₃ and Ge–H) on otherwise H-covered Ge(001)-2×1", "sort": "elimination from an adsorbed fragment", "process": "epitaxy on Ge from the vapour, or its doping, pretreatment or contamination", "equation": "SnCl₃* + H* → SnCl₂* + HCl(g)", "surface": "H-covered Ge(001)-2×1: rows of dimers, eight to a cell. Each dangling bond bears H, except at the reacting site. The site is the two atoms of one dimer (Ge and Ge), of which the first bears SnCl₃ and the second H. In the equation, * marks a group on the surface.", "series": [{"series": "elimination from an adsorbed fragment, as the reaction changes (crystal: Ge; face: (001)-2×1; cover of the other sites: H; site: the two atoms of one dimer)", "what_changes": "the reaction", "here": "SnCl₃* + H* → SnCl₂* + HCl(g), at the two atoms of one dimer (Ge–SnCl₃ and Ge–H)"}, {"series": "elimination from an adsorbed fragment, as the crystal changes (reaction: SnCl₃* + H* → SnCl₂* + HCl(g); face: (001)-2×1; cover of the other sites: H; site: the two atoms of one dimer)", "what_changes": "the crystal", "here": "Ge, at the two atoms of one dimer (Ge–SnCl₃ and Ge–H)"}, {"series": "elimination from an adsorbed fragment, as the face changes (reaction: SnCl₃* + H* → SnCl₂* + HCl(g); crystal: Ge; cover of the other sites: H)", "what_changes": "the face", "here": "(001)-2×1, at the two atoms of one dimer (Ge–SnCl₃ and Ge–H)"}, {"series": "elimination from an adsorbed fragment, as the site changes (reaction: SnCl₃* + H* → SnCl₂* + HCl(g); crystal: Ge; face: (001)-2×1; cover of the other sites: H)", "what_changes": "the site", "here": "at the two atoms of one dimer (Ge–SnCl₃ and Ge–H)"}], "method": {"slab": "The slab has 7 atomic layers, and was built at the bulk's r²SCAN+rVV10 lattice constants. Its lowest two layers are held, as is the underside's ending of H. The top's reconstruction and cover were chosen, and weren't tested against others. For this record DFT relaxed all but the 64 held atoms of the slab's 163 (SnGe₁₁₂H₄₇Cl₃), in a periodic cell of 16.00 by 16.00 Å at 90° (2.56 nm²) that is 27.5 Å high.", "dft": "Plane-wave PAW DFT in our DFT code, with a cutoff of 510 eV (around which the plane waves fade out), the single k-point (0.25, 0.25), Gaussian smearing of 0.02 eV and a dipole correction. Each gas is one molecule in a box, at the same cutoff. Structures were converged on r²SCAN+rVV10's own forces, to 0.03 eV/Å unless a doubt says otherwise, by our optimiser, in which a learned potential only chooses the next point. Each energy is then a single point with a search for lower electronic states, magnetic ones included. The values in HSE06-D3(BJ), rev-vdW-DF2 and RPBE are such single points on r²SCAN+rVV10's structures, and not those methods' own minima or saddles. RPBE has no dispersion term, so can put a state that dispersion binds, as it does a large adsorbed molecule, far too high.", "search": "Paths were searched with the potential PET-MAD (PET-MAD-S 1.6, learned from r²SCAN without spin), with D3(BJ) added. From 6 choices of reacting atoms it relaxed 96 poses with the bonds half made, tried to climb from 14 of them to saddles, and drove the bonds from 10 other starts, and found 16 paths, repeats included. The choices were of these sorts: the group's Cl leaves with the other site's H; the group's Cl leaves with the other site's H, and its Sn atom bonds to that site. 3 of the lowest paths were then tried in DFT. The record gives one that runs downhill from the gas if there is one, and otherwise the lowest, preferring those without side reactions. A lower path, or another reaction altogether, may exist.", "clusters": "A value “on a cluster” is the slab's in HSE06-D3(BJ), plus the named method's less HSE06-D3(BJ)'s on H17Cl3Ge10Sn, which is cut from each structure around the reacting atoms, with H on its 15 cut bonds. A gas is its own cluster. Those runs are our DFT code's, all-electron and scalar-relativistic, with the functionals in x2c-TZVPPall with added diffuse functions, and with no counterpoise correction. Whatever the cluster leaves out, such as most of a molecule's binding by dispersion, stays the hybrid's. As a test of the cut, the change from r²SCAN+rVV10 to HSE06-D3(BJ) in the reaction energy differs by 0.03 eV between cluster and slab, or 1% of that value.", "zero_point_terms": "They are harmonic, from the vibrations of 9 atoms at and around the reacting bonds, with all the others held. Each is for r²SCAN+rVV10's own states, and needn't suit a method whose value is between others.", "warnings": "The optimiser's points go through the program's interface for dynamics, which can warn of a trajectory's energy whenever the search jumps to an unrelated structure. A real change of electronic state at a given structure shows against its single point, and is then listed as a doubt."}, "known_errors": ["This sort of step hasn't been checked against measurements. Where 17 of our saddles' energies from the gas were set against experiments, mostly for small molecules on silicon and metals, r²SCAN+rVV10 was off by 0.38 eV on average (70% of their mean size), and too low in 16. On the same structures the error was 0.30 eV (55%) in rev-vdW-DF2, 0.28 eV (51%) in RPBE.", "In 94 random steps of this kind, a second search with two to four times the tries found a path more than 0.1 eV lower, or one with no barrier, in 6, where barriers averaged 1.0 eV. Six slower ones hadn't ended, and neither search can find a mechanism that wasn't among its routes.", "On our structures, mostly of non-metals, VASP's single points repeated 133 of r²SCAN+rVV10's barriers to 0.008 eV on average (1% of their mean size), and 159 reaction energies to 0.012 eV (1%). A finer k-mesh moved such values by under 0.01 eV on average (under 1%), and by 0.17 eV at most.", "Energies are electronic ones, extrapolated to no smearing, with no zero-point, thermal or entropy terms and no spin–orbit coupling. They hold for this slab and coverage, and the slab's size wasn't varied for this case."], "doubts": ["Some of these results are doubtful; see the notes after them."], "reacting_bonds": {"site_and_mechanism": "the group's Cl leaves with the other site's H", "bonds_to_form": ["Cl161–H159"], "bonds_to_break": ["Sn160–Cl161", "Ge12–H159"]}, "outcome": "No saddle was found. The path rose to a shallow minimum 1.87 eV above its start. So as far as it was followed, the step needs only the rise to the products apart. The rest of the way to the gas wasn't calculated.", "values": [{"quantity": "rise with no saddle", "definition": "The energy of the products apart less that of the surface before the step. r²SCAN+rVV10 found no saddle on the way. The other methods didn't test for one.", "eV": {"r²SCAN+rVV10": 2.28, "HSE06-D3(BJ)": 2.22, "rev-vdW-DF2": 1.66, "RPBE": 1.54, "ωB97M-V on a cluster": 2.25}, "agreement": "The slab's 3 methods with dispersion span 0.62 eV, or 27% of r²SCAN+rVV10's value.", "zero_point_term_to_add_eV": {"r²SCAN+rVV10": -0.06}}, {"quantity": "reaction energy", "definition": "The energy of the products apart less that of the surface before the step. It's negative where the step releases energy. The surface after was relaxed from this path's end, and may not be in its lowest form.", "eV": {"r²SCAN+rVV10": 2.28, "HSE06-D3(BJ)": 2.22, "rev-vdW-DF2": 1.66, "RPBE": 1.54, "ωB97M-V on a cluster": 2.25}, "agreement": "The slab's 3 methods with dispersion agree on the sign, and span 0.62 eV, or 27% of r²SCAN+rVV10's value. RPBE, without dispersion, has the same sign as r²SCAN+rVV10.", "zero_point_term_to_add_eV": {"r²SCAN+rVV10": -0.06}}, {"quantity": "reaction energy to the lowest product found", "definition": "The same equation's energy, to the lowest product of a separate search over sites and conformers, which a learned potential proposed and DFT relaxed. No path to that product was calculated. This case's series take this value. Its route or site, before it relaxed: the group's Cl leaves with the other site's H, and its Sn atom bonds to that site. In it Ge12 is bonded to Ge24, Ge28, Ge11 and Sn160; Sn160 is bonded to Cl162, Cl163 and Ge12.", "eV": {"r²SCAN+rVV10": 1.25, "HSE06-D3(BJ)": 1.21, "rev-vdW-DF2": 0.89, "RPBE": 0.58}, "agreement": "The slab's 3 methods with dispersion agree on the sign, and span 0.36 eV, or 29% of r²SCAN+rVV10's value. RPBE, without dispersion, has the same sign as r²SCAN+rVV10."}, {"quantity": "reaction energy before anything leaves", "definition": "The energy of the path's end less that of the surface before the step.", "eV": {"r²SCAN+rVV10": 2.04, "HSE06-D3(BJ)": 1.99, "rev-vdW-DF2": 1.47, "RPBE": 1.57, "ωB97M-V on a cluster": 2.01}, "agreement": "The slab's 3 methods with dispersion agree on the sign, and span 0.57 eV, or 28% of r²SCAN+rVV10's value. RPBE, without dispersion, has the same sign as r²SCAN+rVV10.", "zero_point_term_to_add_eV": {"r²SCAN+rVV10": -0.04}}, {"quantity": "desorption energy of what leaves", "definition": "The energy of the products apart less that of the path's end. It includes the surface's relaxation afterwards, and no barrier to it was searched for.", "eV": {"r²SCAN+rVV10": 0.23, "HSE06-D3(BJ)": 0.23, "rev-vdW-DF2": 0.18, "RPBE": -0.03, "ωB97M-V on a cluster": 0.23}, "agreement": "The slab's 3 methods with dispersion agree on the sign, and span 0.05 eV, or 22% of r²SCAN+rVV10's value.", "zero_point_term_to_add_eV": {"r²SCAN+rVV10": -0.02}}], "states": {"about": "All of these are r²SCAN+rVV10's, unless a key names another method. An atom's number is its place in the cell, and a bonded neighbour is any atom within about 1.3 times the sum of the covalent radii, which at a saddle can be a mere contact. Energies count from the surface before the step, with any arriving gas far away. Stiff vibrations are the harmonic ones above 1300 cm⁻¹, of the atoms around the reacting bonds alone. Bader's charges are left out where their basins were doubtful, and on a slab with covalent bonds between like atoms, where their signs can mislead. Löwdin's are on another scale, and are too positive by the electrons that their orbitals miss, as their mean shows. A slab's gap and edges are those of the whole thin slab at its k-points, surface states and underside included, so they aren't the material's own. Those points omit Γ, so they can overstate even the slab's gap, and serve only to compare states. Where a molecule has no bound empty level, its LUMO is a state of its box. The dipole is the whole cell's, and is positive where its positive end is on top.", "in_order": [{"state": "the surface before the step", "is": "a minimum", "energy_eV": 0.0, "lengths_Å": {"Cl161–H159": 6.03, "Sn160–Cl161": 2.36, "Ge12–H159": 1.54}, "stiff_vibrations_per_cm": [2064], "bonded_neighbours_Å": {"Ge12": "H159 1.54, Ge28 2.45, Ge24 2.45, Ge11 2.50", "H159": "Ge12 1.54", "Sn160": "Cl162 2.34, Cl161 2.36, Cl163 2.36, Ge11 2.62", "Cl161": "Sn160 2.36"}, "loewdin_charges_e": {"Ge12": 0.12, "H159": -0.01, "Sn160": 1.02, "Cl161": -0.33, "mean of all atoms": 0.03}, "gap_eV": {"r²SCAN+rVV10": 1.77, "HSE06-D3(BJ)": 2.16}, "band_edges_from_the_vacuum_eV": {"r²SCAN+rVV10": {"highest_filled": -5.53, "lowest_empty": -3.76}, "HSE06-D3(BJ)": {"highest_filled": -5.71, "lowest_empty": -3.55}}, "dipole_e_Å": -0.39}, {"state": "the path's start", "is": "a minimum", "energy_eV": 0.17, "lengths_Å": {"Cl161–H159": 3.18, "Sn160–Cl161": 2.65, "Ge12–H159": 1.54}, "other_bonds_since_the_reactants": "Ge11–Cl161 formed, and Ge11–Sn160 parted"}, {"state": "the path's end", "is": "a minimum", "energy_eV": 2.04, "lengths_Å": {"Cl161–H159": 1.28, "Sn160–Cl161": 3.28, "Ge12–H159": 4.09}, "stiff_vibrations_per_cm": [2910], "bonded_neighbours_Å": {"Ge12": "Ge11 2.51, Ge28 2.53, Ge24 2.53", "H159": "Cl161 1.28", "Sn160": "H154 2.13, Cl162 2.42, Cl163 2.42", "Cl161": "H159 1.28"}, "loewdin_charges_e": {"Ge12": -0.13, "H159": 0.28, "Sn160": 0.7, "Cl161": -0.13, "mean of all atoms": 0.03}, "gap_eV": {"r²SCAN+rVV10": 1.12, "HSE06-D3(BJ)": 1.52}, "dipole_e_Å": 0.27, "other_bonds_since_the_reactants": "H154–Sn160 formed, and Ge11–Sn160 parted"}, {"state": "the surface after the step", "is": "a minimum", "bonded_neighbours_Å": {"Ge12": "Ge11 2.51, Ge28 2.53, Ge24 2.53", "Sn160": "H154 2.06, Cl162 2.41, Cl163 2.41"}, "loewdin_charges_e": {"Ge12": -0.1, "Sn160": 0.71, "mean of all atoms": 0.03}, "gap_eV": {"r²SCAN+rVV10": 1.18, "HSE06-D3(BJ)": 1.57}, "band_edges_from_the_vacuum_eV": {"r²SCAN+rVV10": {"highest_filled": -4.98, "lowest_empty": -3.8}, "HSE06-D3(BJ)": {"highest_filled": -5.12, "lowest_empty": -3.55}}, "dipole_e_Å": 0.28, "other_bonds_since_the_reactants": "H154–Sn160 formed, and Ge11–Sn160 parted"}, {"state": "the leaving gas", "is": "a molecule of HCl", "lengths_Å": {"Cl161–H159": 1.28}, "stiff_vibrations_per_cm": [2970], "bonded_neighbours_Å": {"H159": "Cl161 1.28", "Cl161": "H159 1.28"}, "loewdin_charges_e": {"H159": 0.28, "Cl161": -0.19, "mean of all atoms": 0.05}, "homo_lumo_gap_eV": {"r²SCAN+rVV10": 7.77, "HSE06-D3(BJ)": 8.29}}]}, "structures": {"about": "Positions in Å of the reacting groups and the atoms that hold them, with the vacuum along +z. The slab is periodic in its plane, so two bonded atoms may be printed a cell apart. The minima and saddles are r²SCAN+rVV10's.", "the path's start": "Ge11 8.93 8.00 15.23; Ge12 11.42 8.00 15.25; Ge24 11.92 5.96 14.02; Ge28 11.92 10.03 14.02; H154 3.57 8.00 16.83; H159 11.87 8.00 16.72; Sn160 6.31 8.00 18.44; Cl161 8.82 8.00 17.57; Cl162 5.95 9.85 16.91; Cl163 5.95 6.14 16.91", "the path's end": "Ge11 9.07 8.00 14.97; Ge12 11.46 8.00 15.74; Ge24 11.87 6.10 14.13; Ge28 11.88 9.90 14.13; H154 3.65 8.00 16.78; H159 8.55 8.05 18.62; Sn160 5.15 8.02 18.29; Cl161 8.05 8.06 19.80; Cl162 6.23 9.80 17.07; Cl163 6.26 6.24 17.08"}, "notes_on_the_results": {"doubts": ["On this path the group's Sn atom doesn't bond to the site that has lost its H. So the path's reaction energy, and any reverse barrier, are those of a form that lies well above the lowest product.", "As relaxed, the path's start differs from the surface as it was built and described: it has gained 1 Ge–Cl bond and has lost 1 Ge–Sn bond.", "This path's product lies 1.0 eV above the lowest that was found in r²SCAN+rVV10, so the rise to it is this path's alone, and the step's may be far lower."]}, "run_times": ["relaxations with the learned potential PET-MAD and D3(BJ) (163 atoms): 46 s on 8 vCPUs (AMD EPYC).", "search for the step's paths with the learned potential PET-MAD and D3(BJ) (163 atoms): 3,476 s on 16 vCPUs (AMD EPYC).", "r²SCAN+rVV10 relaxation in our DFT code, with the learned potential PET-MAD choosing the steps, 5 runs (161 to 163 atoms): 155 to 446 s each on 16 vCPUs (Intel Xeon).", "r²SCAN+rVV10 single point in our DFT code, with a search for lower electronic states, 8 runs (161 to 163 atoms): 240 to 2,071 s each on 16 vCPUs (AMD EPYC, AMD EPYC 9755, Intel Xeon, Intel Xeon 6975P-C).", "r²SCAN+rVV10 search for saddles and their ends in our DFT code, with the learned potential PET-MAD choosing the steps (163 atoms): 44,088 s on 16 vCPUs (Intel Xeon).", "r²SCAN+rVV10 relaxation of a molecule in our DFT code, with the learned potential PET-MAD choosing the steps (2 atoms): 16 s on 8 vCPUs (AMD EPYC).", "r²SCAN+rVV10 single point of a molecule in our DFT code, with a search for lower electronic states (2 atoms): 15 s on 8 vCPUs (AMD EPYC).", "rev-vdW-DF2 single point of a molecule in our DFT code, with a search for lower electronic states (2 atoms): 15 s on 8 vCPUs (AMD EPYC 9755).", "RPBE single point of a molecule in our DFT code, with a search for lower electronic states (2 atoms): 9 s on 8 vCPUs (AMD EPYC 9755).", "HSE06-D3(BJ) single point of a molecule in our DFT code, with a search for lower electronic states (2 atoms): 12 s on 8 vCPUs (AMD EPYC 9755).", "rev-vdW-DF2 single point in our DFT code, with a search for lower electronic states, 2 runs (161 to 163 atoms): 183 to 281 s each on 16 vCPUs (AMD EPYC, Intel Xeon 6975P-C).", "RPBE single point in our DFT code, with a search for lower electronic states, 2 runs (161 to 163 atoms): 172 to 217 s each on 16 vCPUs (AMD EPYC).", "HSE06-D3(BJ) single point in our DFT code, with a search for lower electronic states, 2 runs (161 to 163 atoms): 40 to 41 s each on one H100.", "rev-vdW-DF2 single points on 2 structures in our DFT code, with a search for lower electronic states (163 atoms): 654 s on 16 vCPUs (AMD EPYC 9755).", "RPBE single points on 2 structures in our DFT code, with a search for lower electronic states (163 atoms): 380 s on 16 vCPUs (AMD EPYC).", "HSE06-D3(BJ) single points on 2 structures in our DFT code, with a search for lower electronic states (163 atoms): 83 s on one H100.", "r²SCAN+rVV10 force constants by finite differences in our DFT code, 3 runs (161 to 163 atoms): 2,476 to 3,334 s each on 16 vCPUs (Intel Xeon, Intel Xeon 6975P-C).", "r²SCAN+rVV10 force constants by finite differences in our DFT code (2 atoms): 20 s on 8 vCPUs (AMD EPYC).", "search for the lowest product with the learned potential PET-MAD and D3(BJ) (163 atoms): 289 s on 16 vCPUs (AMD EPYC).", "ωB97M-V single point in our DFT code, with a search for lower electronic states (161 atoms): 122 s on one H100.", "single points of a molecule or a capped cluster in HSE06-D3(BJ), ωB97M-V, r²SCAN+rVV10, in a triple-zeta basis, in our DFT code, 3 runs (29 to 31 atoms): 64 to 103 s each on 16 vCPUs (Intel Xeon, Intel Xeon 6975P-C).", "single points of a molecule or a capped cluster in HSE06-D3(BJ), ωB97M-V, r²SCAN+rVV10, in a triple-zeta basis, in our DFT code (2 atoms): 5 s on 8 vCPUs (Intel Xeon)."]}